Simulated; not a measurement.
{"formula": "Mn23C6", "space_group": "Fm-3m", "property": "a calculation that gave no result", "of": {"calculation": "the vibrations' shifts with pressure"}, "method": {"name": "the vibrations' shifts with pressure, for the crystal as relaxed in r²SCAN", "program": "dft"}, "notes": ["The remaining notes are on the crystal's structure and ground state.", "A non-collinear magnetic order, of which none was calculated, may be lower.", "r²SCAN can give a metal moments that are too large, or that the real one lacks, and can choose the wrong order.", "r²SCAN's large moments on Mn made several metals' volumes over 5% too large in our tests."], "caution": "The crystal's structure or ground state is in some doubt; see the notes after the results.", "structure": {"cell": {"a": 10.651}, "sites": [["Mn", "4a", 0, 0, 0], ["Mn", "8c", 0.25, 0.25, 0.25], ["Mn", "32f", 0.384, 0.384, 0.384], ["Mn", "48h", 0, 0.1687, 0.1687], ["C", "24e", 0.2832, 0, 0]], "relaxed_in": "r²SCAN", "starting_structure": "a measured one from the Crystallography Open Database"}, "ground_state": {"method": "r²SCAN", "program": "dft", "energy_above_hull_meV_per_atom": 94, "magnetic_order": "ferrimagnetic", "kind_of_order_is_decided_in_this_method": false}, "notes_on_the_results": {"notes": ["It was stopped before it finished.", "The remaining notes are on the crystal's structure and ground state.", "The magnetic order is undecided, since the lowest states are too close to rank with confidence.", "In its magnetic order, a distortion strains the crystal by up to 0.4% and shifts atoms by up to 0.10 Å, which is averaged out in the structure that is given."]}, "run_times": {"this_calculation": ["r²SCAN relaxation in a fixed cell, 5 runs (29 atoms, 7×7×7 k-mesh, spin-polarised): from 89 s (1 step) to 5.3 min (6 steps) on 16 vCPUs (AMD EPYC), summing to 21 min.", "r²SCAN finite-difference Γ-point phonons with their ground state (29 atoms, 7×7×7 k-mesh, spin-polarised): 4.8 h on 16 vCPUs (AMD EPYC).", "r²SCAN finite-difference Γ-point phonons with their ground state, unfinished (29 atoms, 7×7×7 k-mesh, spin-polarised): 5.0 h on 16 vCPUs (AMD EPYC).", "Together these used 162 vCPU-hours."]}}